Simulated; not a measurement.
{"formula": "SrHfO3", "space_group": "Cmcm", "property": "electric field gradients and quadrupole couplings", "method": {"name": "r²SCAN", "program": "dft", "known_error": "In our tests on 74 crystals, 83 quadrupole couplings of various elements lay typically 10% from the measured ones, and within 25% four times in five, though small ones can be far off."}, "notes": ["The gradients are for atoms at rest. Vzz is the tensor's principal value of largest size. A coupling is the size of eQVzz/h, for the isotope's tabulated quadrupole moment Q (Stone, IAEA, INDC(NDS)-0833, 2021). A site's number counts its element's sites in the structure's order.", "Spin–orbit coupling is left out, which can move the gradients at and beside Hf. In our tests it moved some heavy elements' by next to nothing, and Bi's in Bi₂Se₃ by over half.", "The remaining notes are on the crystal's structure and ground state.", "The gap in r²SCAN is typically 20 to 30% too narrow, by our tests."], "caution": "Some of these results are doubtful; see the notes after them.", "values": {"sites": {"Sr1": {"Vzz_1e21_V_per_m2": -2.22, "asymmetry": 0.98, "isotope": "87Sr", "quadrupole_coupling_size_MHz": 16.4, "highest_NQR_line_MHz": 2.5}, "Sr2": {"Vzz_1e21_V_per_m2": -8.81, "asymmetry": 0.54, "isotope": "87Sr", "quadrupole_coupling_size_MHz": 65.0, "highest_NQR_line_MHz": 10.6}, "Hf": {"Vzz_1e21_V_per_m2": -1.64, "asymmetry": 0.08, "isotope": "177Hf", "quadrupole_coupling_size_MHz": 134, "highest_NQR_line_MHz": 28.6}, "O1": {"Vzz_1e21_V_per_m2": -0.71, "asymmetry": 0.47, "Vzz_axis": "at 12° to its shortest bond (to Hf)", "isotope": "17O", "quadrupole_coupling_size_MHz": 0.441, "highest_NQR_line_MHz": 0.127}, "O2": {"Vzz_1e21_V_per_m2": 1.0, "asymmetry": 0.62, "Vzz_axis": "at 89° to its shortest bond (to Hf)", "isotope": "17O", "quadrupole_coupling_size_MHz": 0.62, "highest_NQR_line_MHz": 0.175}, "O3": {"Vzz_1e21_V_per_m2": 0.69, "asymmetry": 0.2, "Vzz_axis": "at 87° to its shortest bond (to Hf)", "isotope": "17O", "quadrupole_coupling_size_MHz": 0.43, "highest_NQR_line_MHz": 0.128}}}, "structure": {"cell": {"a": 8.131, "b": 8.225, "c": 8.182}, "sites": [["Sr", "4c", 0, 0.0065, 0.25], ["Sr", "4c", 0, 0.5101, 0.25], ["Hf", "8d", 0.25, 0.25, 0], ["O", "8e", 0.2143, 0, 0], ["O", "8f", 0, 0.2833, 0.0434], ["O", "8g", 0.2053, 0.746, 0.25]], "relaxed_in": "r²SCAN", "starting_structure": "a calculated one from the Materials Project"}, "ground_state": {"method": "r²SCAN", "program": "dft", "energy_above_hull_meV_per_atom": 0, "magnetic_order": "none"}, "notes_on_the_results": {"notes": ["By Löwdin's projections, O1's p orbital along the axis of Vzz holds 1.66 electrons, and the two across it 1.67 each on average; O2's p orbital along the axis of Vzz holds 1.67 electrons, and the two across it 1.67 each on average; O3's p orbital along the axis of Vzz holds 1.67 electrons, and the two across it 1.67 each on average. These counts move charge from anions to cations, so they compare only between sites with like neighbours, and to about 0.03 electron. So small an imbalance says little about the gradient.", "Where the asymmetry is near 1, Vzz's sign and axis say little."]}, "run_times": {"this_property": ["r²SCAN single point with electric field gradients (20 atoms, 150 k-points): 28 s on 4 vCPUs (Intel Xeon).", "r²SCAN single point (20 atoms, 150 k-points): 44 s on 4 vCPUs (Intel Xeon).", "Together these used 4.8 vCPU-minutes."]}}